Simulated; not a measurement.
{"formula": "Tl2PtNp3O12", "space_group": "R-3m", "property": "refractive index and optical absorption", "method": {"name": "r²SCAN by independent particles, moved to HSE06's gap, without excitons, local fields, phonons or spin–orbit coupling", "program": "dft", "known_error": "We have no test on magnets, and in our tests on 54 other crystals with direct gaps over 1.2 eV, it missed the refractive index measured below the gap by 3% on average."}, "notes": ["Spin–orbit coupling, which is left out, splits a partly filled f shell, and may change the gap and this spectrum markedly.", "The onsets share the error of HSE06's gap. We have no test on such magnets, and in our tests on four magnetic dioxides of actinides HSE06 missed the measured gap by 0.3 eV on average.", "Coordinates of k are in the reciprocal axes of the conventional cell.", "The remaining notes are on the crystal's structure and ground state.", "A partly filled 5f shell has several states in r²SCAN, and a calculation can end in one that is up to 0.1 eV per atom above the lowest, with another gap and another ranking of the magnetic orders.", "The ground state's moments on neptunium are the spins alone, without the orbital moments that spin–orbit coupling brings. The real moments on neptunium, and their order, may be quite different, or they may vanish.", "r²SCAN puts the filled 5f levels of neptunium too high and the empty ones too low, so the real gap may be much wider than r²SCAN's, as it was by 1.5 to 2 eV in our tests of three dioxides.", "With spin–orbit coupling a gap in r²SCAN is usually too narrow, so it needn't be nearer the real one than the gap without.", "r²SCAN can choose the wrong magnetic order, or give one to a crystal that really has none."], "caution": "Some of these results are doubtful; see the notes after them.", "values": {"refractive_index_at_long_wavelengths": 2.3, "electronic_permittivity": 5.29, "refractive_index_at_589_nm": 2.44, "refractive_index_at_589_nm_by_polarisation": {"across c": 2.41, "along c": 2.51}, "birefringence_at_long_wavelengths": 0.092, "birefringence_at_589_nm": 0.103, "abbe_number": null, "onset_of_direct_absorption_at_1_per_μm_eV": 2.95, "onset_above_band_gap_eV": 0.38, "onset_of_direct_absorption_at_10_per_μm_eV": 3.56, "direct_absorption_at_589_nm_per_μm": 0, "efficiency_of_an_ideal_solar_cell_0.5_μm_thick_by_direct_absorption_percent": 4.8}, "structure": {"cell": {"a": 7.814, "c": 17.8}, "sites": [["Tl", "6c", 0, 0, 0.3441], ["Pt", "3a", 0, 0, 0], ["Np", "9d", 0.5, 0, 0.5], ["O", "18h", 0.123, 0.877, 0.94], ["O", "18h", 0.1241, 0.8759, 0.1959]], "relaxed_in": "r²SCAN", "starting_structure": "a calculated one from the Alexandria database"}, "ground_state": {"method": "r²SCAN", "program": "dft", "energy_above_hull_meV_per_atom": 80, "magnetic_order": "ferrimagnetic", "kind_of_order_is_decided_in_this_method": false}, "notes_on_the_results": {"notes": ["Every transition is moved up by 1.19 eV, which makes the least direct gap 2.58 eV, as in HSE06. That is also its band gap, to within 0.02 eV.", "The transition across r²SCAN's least direct gap, at the zone-boundary point k = (0, 0, 1.5), is forbidden or nearly so: its Kane energy 2|p|²/m is under 0.01 eV. The first transition at that point whose mean Kane energy is 1 eV or more lies 2.59 eV higher.", "Direct absorption that is under 1 per μm, but can still matter in a thick piece, begins at the least direct gap of 2.58 eV.", "The polarisations' onsets lie close together: their spread, from where one reaches 1 per μm to where all do, is 0.05 eV.", "Up to 10 eV, the mean ε₂, smoothed by 0.1 eV, has peaks of 5.2 at 4.4 eV, 4.9 at 5.2 eV and 6.6 at 7.0 eV.", "The mean index rises by 0.1344 from 656 to 486 nm, for an Abbe number of 10.7, which doesn't count, since the crystal absorbs at or near those wavelengths.", "Sunlight (AM1.5G) offers 5.4 mA/cm² above the band gap of 2.57 eV, of which a film 500 nm thick on a mirror, with no reflection at its front, absorbs 2.3. With only the radiative loss of a perfect absorber with that gap, a film's efficiency would be 4.8%.", "In a magnet one shift for all transitions is crude, and those within an ion's own shell, which colour many such crystals, are missing. Its magnetic order, with its orbitals, has less symmetry than the given structure, and so adds to any difference between polarisations. Domains, or warmth, would average that part out. With Tl and Np, spin–orbit coupling could lower the edge by anything from almost nothing to about 1.2 eV, and no value from this spectrum is corrected for that. If p, d or f levels of Tl, Pt and Np form a band edge, spin–orbit coupling mixes them, which can brighten a weak or forbidden transition, though not one that parity forbids. r²SCAN misplaces the f levels of Np, so the transitions from or to them are unreliable.", "The order of its spins splits polarisations that the given structure makes alike, so the spread of the onsets is unsure, and the birefringence may owe something to that order.", "The remaining notes are on the crystal's structure and ground state.", "The magnetic order is undecided, since the lowest states are too close to rank with confidence.", "The gap depends on the order: in r²SCAN and on the same k-points, another state, with opposed spins and no net moment, has a gap that is 0.07 eV wider."]}, "run_times": {"this_property": ["HSE06 single point with band energies, 2 runs (18 atoms, 3×3×3 k-mesh, bands at 6 k-points, spin-polarised): 6.2 to 6.6 min each on 16 vCPUs (Intel Xeon).", "PBEsol+U single point, 2 runs (18 atoms, 2×2×2 k-mesh, spin-polarised): 31 s each on 4 vCPUs (Intel Xeon).", "PBEsol+U search for the lowest filling of the orbitals (18 atoms, 2×2×2 k-mesh, spin-polarised, light settings): 54 s on 4 vCPUs (Intel Xeon).", "r²SCAN single point with independent-particle optics, 2 runs (18 atoms, 6×6×6 k-mesh, spin-polarised): 2.8 min (1 k-point for the optics, 66 empty bands) and 25 min (104 empty bands, k·p interpolation between the k-points) on 16 vCPUs (Intel Xeon).", "Together these used 11 vCPU-hours."]}}